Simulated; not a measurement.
{"formula": "CoH4C6O3", "space_group": "P-1", "property": "Bader charges", "method": {"name": "r²SCAN+rVV10, with Bader's analysis of the density", "program": "our DFT code", "known_error": "In our tests on over 100 crystals, our DFT code's and VASP's mean charges of an element differed by 0.01 e in the median, and by about 0.3 e at most, in perchlorates, where our DFT code's match a calculation with all the electrons."}, "notes": ["Sites are numbered by element in the order of the structure's list, and are given only where an element's atoms differ by 0.05 e or more.", "A Bader charge is not an oxidation state: in a salt it's usually smaller, and in an alloy it also counts how the atoms share the space.", "Our own script averages the atoms' charges, and gives any maximum of the density on a bond between two like atoms of a non-metal or metalloid to those atoms.", "The remaining notes are on the crystal's structure and ground state.", "In a crystal of molecules, the gap in r²SCAN+rVV10 was typically 35 to 45% narrower than by G₀W₀ in our tests."], "values": {"mean_charges_e": {"Co": 0.7, "H": 0.07, "C": 0.44, "O": -1.21}, "charges_of_unlike_sites_e": {"C1": -0.16, "C2": 1.0, "C3": -0.07, "C4": 1.02, "C5": -0.15, "C6": 1.0}, "mean_basin_volumes_Å3": {"Co": 10.4, "H": 6.3, "C": 10.6, "O": 19.9}}, "structure": {"cell": {"a": 6.437, "b": 6.473, "c": 7.994, "alpha": 88.74, "beta": 78.67, "gamma": 77.42}, "sites": [["Co", "2i", 0.1561, 0.2784, 0.2461], ["H", "2i", 0.1052, 0.6807, 0.1817], ["H", "2i", 0.1686, 0.3579, 0.7318], ["H", "2i", 0.3768, 0.3521, 0.4918], ["H", "2i", 0.4069, 0.5197, 0.3059], ["C", "2i", 0.0031, 0.5975, 0.27], ["C", "2i", 0.0697, 0.7974, 0.8051], ["C", "2i", 0.0744, 0.516, 0.4203], ["C", "2i", 0.246, 0.0533, 0.3594], ["C", "2i", 0.3031, 0.4378, 0.393], ["C", "2i", 0.3408, 0.2765, 0.0486], ["O", "2i", 0.2132, 0.8507, 0.8429], ["O", "2i", 0.3089, 0.9145, 0.4409], ["O", "2i", 0.4608, 0.2683, 0.921]], "relaxed_in": "r²SCAN+rVV10", "starting_structure": "a measured one from the Crystallography Open Database"}, "ground_state": {"method": "r²SCAN+rVV10", "program": "our DFT code", "energy_above_hull_meV_per_atom": 313, "magnetic_order": "none"}, "notes_on_the_results": {"notes": ["The remaining notes are on the crystal's structure and ground state.", "Its volume ends 8% smaller than in the measured structure from which it began. The calculation leaves out thermal and zero-point expansion."]}, "run_times": {"this_property": ["Our DFT code, r²SCAN+rVV10 single point with Bader charges (28 atoms, 140 k-points): 23 s on 16 vCPUs (AMD EPYC)."]}}